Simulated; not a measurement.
{"formula": "Pb", "space_group": "Fm-3m", "property": "surface energy and work function", "of": {"face": "(1 1 1)", "termination": "Pb, with Pb at 2.88 Å beneath it as cut"}, "method": {"name": "r²SCAN on a slab", "program": "dft", "known_error": "In our r²SCAN tests, work functions were 0.2 eV too low on average and up to 0.7 (37 faces of 16 crystals), and five elements' mean surface energies within 21% of measurement; compounds' are untested."}, "notes": ["The surface stress is rough: in our test on one face of a metal, it went from 0.8 to 1.9 N/m with the mesh and the thickness.", "The cut breaks 27.8 Pb–Pb (3.53 Å) bonds per nm², for the two new faces together.", "The slab is bare and stoichiometric. A learned potential (PET-OMat) chose its cut and starting positions, from which r²SCAN relaxed it. A reconstruction may have been missed, and no other thickness was tried.", "The values leave out spin–orbit coupling."], "caution": "Some of these results are doubtful; see the notes after them.", "values": {"surface_energy_J_per_m2": 0.32, "work_function_eV": 3.59, "tensile_surface_stress_averaged_over_directions_N_per_m": -0.5, "outer_atoms_move_out_from_slab_middle_A": {"Pb": -0.24}}, "measured": ["The measured work function is 4.25 eV, on a polycrystal (quoted by Tran et al., arXiv:1902.07811, 2019).", "A measured value depends on the face, and on how clean and flat the surface was.", "Measured on Pb (Fm-3m): mean surface energy 0.56 J/m² (generally measured just below melting point).", "Measured on Pb (Fm-3m): mean surface energy 0.56 J/m² (generally measured just below the melting point).", "Measured: work function 4.05 eV (single crystal, (111) face, angle-resolved photoemission).", "Measured: work function 3.8 eV ((111) face, 78 K, constant-current STS of field emission resonances)."], "structure": {"cell": {"a": 4.996}, "sites": [["Pb", "4a", 0, 0, 0]], "relaxed_in": "r²SCAN", "starting_structure": "a measured one from the Crystallography Open Database", "slab": {"atoms": 5, "thickness_A": 14.4, "surface_cell": {"a": 3.53, "b": 3.53, "gamma": 120.0}}}, "ground_state": {"method": "r²SCAN", "program": "dft", "energy_above_hull_meV_per_atom": 0, "magnetic_order": "none"}, "notes_on_the_results": {"notes": ["The atoms of so soft a crystal can stay where the learned potential left them, with forces under the limit, so the outer atoms' moves are unsure."]}, "run_times": {"this_property": ["The learned potential PET-OMat, first guess at the structure, which DFT may not use (1 atom): 8 s on 4 vCPUs (AMD EPYC).", "The learned potential PET-OMat, screening and relaxations of candidate slabs, 3 runs (at most 112 atoms): from 22 s (1 face) to 30 s (7 faces) on 16 vCPUs (AMD EPYC), summing to 76 s.", "r²SCAN relaxation in a fixed cell, 2 runs (121 k-points, cell with vacuum, 4 steps): 11 s (5 atoms) and 22 s (6 atoms) on 4 vCPUs (AMD EPYC).", "r²SCAN relaxation in a fixed cell, 2 runs (cell with vacuum, 4 steps): 11 s (9 atoms, 88 k-points) and 29 s (18 atoms, 44 k-points) on 16 vCPUs (AMD EPYC).", "r²SCAN single point, 6 runs: from 11 s (5 atoms, 256 k-points, cell with vacuum) to 44 s (1 atom, 6,512 k-points) on 4 vCPUs (AMD EPYC), summing to 2.7 min.", "r²SCAN single point, 2 runs: 21 s (2 atoms, 3,552 k-points) and 30 s (18 atoms, 96 k-points, cell with vacuum) on 16 vCPUs (AMD EPYC).", "Together these used 58 vCPU-minutes.", "These runs were for 4 cuts of its faces together."]}}